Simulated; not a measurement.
{"formula": "K2Cd3Br8", "space_group": "C2/m", "property": "spin–orbit splittings at the band edges", "method": {"name": "r²SCAN with spin–orbit coupling", "program": "dft", "known_error": "In our tests on 11 semiconductors with no atom heavier than tellurium, r²SCAN's split-off energies were typically 5% under the measured ones (in Carrier and Wei, arXiv:cond-mat/0403409), while its gaps are usually too narrow, and its spin splittings have had only one test against measurement (Sakano et al., arXiv:1205.3005)."}, "notes": ["The bands, and so the gap, were made self-consistent with spin–orbit coupling, with no atom moved.", "The crystal has an inversion, which with time reversal keeps every level twofold, so no band's spins are split.", "The remaining notes are on the crystal's structure and ground state.", "The gap of a halide in r²SCAN+rVV10 is typically 25 to 35% too narrow, by our tests."], "values": {"r²SCAN_gap_without_the_coupling_eV": 3.59, "r²SCAN_gap_with_the_coupling_eV": 3.5, "valence_top_at": "Γ", "conduction_bottom_at": "Γ", "valence_spin_splitting_meV": 0, "valence_spin_splitting_coefficient_α_eV_Å": 0, "conduction_spin_splitting_meV": 0, "conduction_spin_splitting_coefficient_α_eV_Å": 0}, "structure": {"cell": {"a": 15.673, "b": 8.107, "c": 7.072, "beta": 107.77}, "sites": [["K", "4i", 0.2611, 0, 0.833], ["Cd", "2a", 0, 0, 0], ["Cd", "4h", 0, 0.2597, 0.5], ["Br", "4i", 0.104, 0, 0.4042], ["Br", "4i", 0.3864, 0, 0.5503], ["Br", "8j", 0.1019, 0.2377, 0.8957]], "relaxed_in": "r²SCAN+rVV10", "starting_structure": "a calculated one from the Alexandria database"}, "ground_state": {"method": "r²SCAN+rVV10", "program": "dft", "energy_above_hull_meV_per_atom": 34, "magnetic_order": "none"}, "notes_on_the_results": {"notes": ["Without the coupling, neither edge is a threefold level that lies clear of the other bands, so no split-off energy is given."]}, "run_times": {"this_property": ["r²SCAN single point, 2 runs (13 atoms): 7 s (24 k-points) and 16 s (100 k-points) on 4 vCPUs (AMD EPYC).", "r²SCAN single point with band energies, 2 runs (13 atoms, 24 k-points): 7 s (bands at 77 k-points) and 11 s (bands at 37 k-points) on 16 vCPUs (AMD EPYC).", "r²SCAN+SOC single point with band energies (13 atoms, 24 k-points, with a search for the band edges over many further k-points): 17 s on 16 vCPUs (AMD EPYC).", "Together these used 11 vCPU-minutes."]}}